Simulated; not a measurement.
{"formula": "SiSe2", "space_group": "P2_1/c", "property": "point defect", "of": {"defect": "Br on Se's site", "site": ["Se", "4e", 0.4929, 0.1918, 0.7288]}, "method": {"name": "r²SCAN+rVV10 supercell at one k-point, searched from several starting structures in PBEsol, corrected for its size, and set against HSE06's band edges", "program": "VASP 6.6.1, with our DFT code for the band edges and the permittivity, and pydefect 0.10.1 for the correction", "known_error": "Twenty donors' levels were 0.15 eV from measured ones on average, but the seven deeper than 0.1 eV were 0.4 off and the worst 1.4; formation energies were 0.5 eV off for Schottky and Frenkel pairs, nearly all in halides, and a like calculation of neutral oxygen vacancies was 0.8 eV off."}, "notes": ["Charges from +1 to −3 were calculated, in a supercell of 72 atoms whose images lie 9.6 Å apart. There, at one mean-value k-point, away from Γ, VASP relaxed 20 defect structures with PBEsol, and then, with r²SCAN+rVV10, the best at each charge that the defect held. A relaxation stops, often at its first step in the second functional, once it is predicted to gain under 4 meV more in the first or 8 meV in the second, and that gain is counted. One that runs out of steps may have up to 50 meV left. The size correction (after Kumagai and Oba) uses a static permittivity of 5.0 to 7.2 by axis. Of three sites it is on the one that is lowest at a charge of +1, by 0.02 and 0.03 eV in PBEsol. Its other charges were started only there, and on another site its levels may differ. Of the four sites that Se has, only three were calculated.", "The remaining notes are on the crystal's structure and ground state.", "The gap in r²SCAN+rVV10 is typically 20 to 30% too narrow, by our tests."], "caution": "Some of these results are doubtful; see the notes after them.", "structure": {"cell": {"a": 6.302, "b": 16.984, "c": 6.173, "beta": 100.23}, "sites": [["Si", "4e", 0.1231, 0.0644, 0.1221], ["Si", "4e", 0.3649, 0.1951, 0.3578], ["Se", "4e", 0.0084, 0.0488, 0.7524], ["Se", "4e", -0.0024, 0.6809, 0.2584], ["Se", "4e", 0.4929, 0.1918, 0.7288], ["Se", "4e", 0.4856, 0.0778, 0.2434]], "relaxed_in": "r²SCAN+rVV10", "starting_structure": "a calculated one from the Materials Cloud three-dimensional crystals database, as copied in the data set Massive Atomic Diversity"}, "values": {"host_band_gap_eV": 3.24, "stable_charges": [1, 0, -1], "transition_levels": [{"charges": "+1/0", "above_valence_band_eV": 1.95, "below_conduction_band_eV": 1.3}, {"charges": "0/-1", "above_valence_band_eV": 2.1, "below_conduction_band_eV": 1.14}], "formation_energy_with_fermi_level_at_valence_band_top_eV": {"+1": -0.29, "0": 1.66, "-1": 3.76, "-2": 7.05, "-3": 10.66}, "formation_energy_with_fermi_level_in_mid_gap_eV": 1.33, "growth_for_these_energies": {"favours_the_defect": "most", "chemical_potentials_from_elements_at_0_K_eV": {"Br": -1.11, "Se": -0.75}, "in_equilibrium_with": ["elemental Si", "solid Si₂Se₃Br₂ (structure by analogy)"]}, "unpaired_electrons": {"+1": 0, "0": 1, "-1": 0}, "capture_of_a_carrier": {"charge_before": 0, "captures": "hole", "zero_phonon_line_eV": 1.95, "relaxation_energy_eV": 0.9, "mean_phonon_energy_meV": 22, "huang_rhys_factor": 41.5, "classical_barrier_to_nonradiative_capture_eV": 0.31, "emission_peak_if_radiative_eV": 1.05, "emission_width_at_300_K_eV": 0.52}}, "ground_state": {"method": "r²SCAN+rVV10", "program": "our DFT code", "energy_above_hull_meV_per_atom": 0, "magnetic_order": "none"}, "notes_on_the_results": {"notes": ["Aligned by the mean electrostatic potential, HSE06's valence-band top lies 0.34 eV below r²SCAN+rVV10's, and its conduction-band bottom 0.26 eV above r²SCAN+rVV10's, whose gap is 2.64 eV with the supercell's settings. Unless it is said below, a deep level stays put while those edges move, so its depth changes by that edge's shift.", "At a charge of +1, it has 2 Si at 2.43 Å, where Se had 2 Si at 2.29 Å. At a charge of 0, with one unpaired electron and 60% of the atoms' spin on one Si and one Se, it has 1 Si at 2.24 Å, where Se had 2 Si at 2.29 Å (of which 1 Si is now 3.01 Å away), and lies 0.5 Å off the site. At a charge of −1, it has 1 Si at 2.35 Å, where Se had 2 Si at 2.29 Å (of which 1 Si is now 3.11 Å away), and lies 1.0 Å off the site, and 2 Si atoms have moved 0.6 to 0.7 Å off their sites.", "At a charge of −3 it or the atoms near it can rearrange, but the best such structure that was found misses being stable by 0.42 eV where it comes nearest: it has 2 Si at 2.61 to 3.02 Å, where Se had 2 Si at 2.29 Å, and lies 1.0 Å off the site, and one Si atom has moved 1.1 Å off its site.", "At a charge of 0 the defect can capture a hole from the valence-band top, which frees 1.95 eV. The atoms then move, by 9.2 amu^½ Å in mass-weighted distance, and give 0.90 eV to phonons, so the emission peaks at 1.05 eV. Of that relaxation, 0.03 eV is the correction for the cell's size, mostly for the ions' polarisation beyond it. The motion and its forces are only those within the cell. By the forces that set off that motion, the phonons' mean energy is 22 meV, and so the Huang–Rhys factor is 41. That makes the band 0.33 eV wide at half its height in the cold, and 0.52 eV at 300 K. The two states' parabolas cross 0.31 eV up, which is the classical barrier to capture without light. Any error in HSE06's gap passes into these energies. Stiff modes rule the phonons' mean energy, so the Huang–Rhys factor is a lower bound. In our tests in GaN, this method's emission peaks were 0.15 to 0.9 eV too low.", "Br₂ is taken as no richer than at 1000 K and 1 bar, and all else is at 0 K. With the Fermi level less than 0.29 eV above the valence-band top its energy is below zero, so it would form until it had pushed the Fermi level back.", "The size correction reaches 1.9 eV, so the energy at a charge of −3 is less sure. The charge 0 is stable by only 0.08 eV, which is within this method's error, so it may not be stable at all. Only the nearest neighbours are listed, so longer bonds may be left out. HSE06 often makes so wide a gap too narrow, by a few tenths of an eV or, in the widest, by over 2 eV, so levels may lie further from one edge or both than is given, and one just inside the true gap may be missed. The edges' error also passes into the formation energies of charged states, and of those with a shallow or localised carrier."]}, "run_times": {"this_property": ["Our DFT code, r²SCAN single point, 2 runs (24 atoms): 21 s (16 k-points) and 58 s (64 k-points) on 4 vCPUs (Intel Xeon 6975P-C).", "Our DFT code, r²SCAN single point with band energies, 4 runs (24 atoms): from 17 s (30 k-points, bands at 4 k-points) to 80 s (16 k-points, bands at 30 k-points) on 4 vCPUs, summing to 3.1 min.", "Our DFT code, HSE06 single point with band energies (24 atoms, 16 k-points, bands at 2 k-points): 3.0 min on 32 vCPUs (AMD EPYC).", "Our DFT code, r²SCAN DFPT Γ-point phonons, permittivity and Born charges with their ground state (24 atoms, 30 k-points, further k-points of its own for the field's response): 8 s on one H100 GPU.", "pydefect, finite-size charge corrections, 23 runs: 1 to 3 s each on 4 vCPUs (AMD EPYC), summing to 50 s.", "Its runs, timed or not, include those on the perfect crystal, and any on an element, but not those behind its hull of competing phases."]}}